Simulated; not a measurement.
{"formula": "Mg8InGa5", "space_group": "I-4", "property": "plasma frequency and Fermi velocity", "method": {"name": "r²SCAN", "program": "The DFT code and BoltzTraP2 26.3.1", "known_error": "In our tests on 28 metals, its plasma frequencies missed the measured ones by 13% in the median and were mostly too high, most of all in the magnets Fe and FeSn, at 1.7 and 2.6 times the measured."}, "notes": ["BoltzTraP2 interpolated the bands from 708 irreducible k-points. The sums over the Fermi surface are at 300 K, without spin–orbit coupling. The plasma frequency is Drude's, unscreened. All electrons are taken to have one mean free path λ, which isn't calculated. Correlations that make electrons heavier are left out."], "values": {"plasma_frequency_eV": 4.7, "rms_fermi_velocity_1e5_m_per_s": 6.48, "resistivity_times_mean_free_path_1e-16_ohm_m2": 16.4, "lowest_plasma_frequency_eV": 4.47, "highest_plasma_frequency_eV": 5.13, "resistivity_times_mean_free_path_along_best_axis_1e-16_ohm_m2": 15.5, "resistivity_times_mean_free_path_along_worst_axis_1e-16_ohm_m2": 16.9}, "structure": {"cell": {"a": 8.282, "c": 8.503}, "sites": [["Mg", "8g", 0.073, 0.1792, 0.3362], ["Mg", "8g", 0.084, 0.3348, 0.9881], ["In", "2a", 0, 0, 0], ["Ga", "2c", 0, 0.5, 0.25], ["Ga", "8g", 0.1143, 0.2749, 0.6691]], "relaxed_in": "r²SCAN", "starting_structure": "a calculated one from the Alexandria database"}, "ground_state": {"method": "r²SCAN", "program": "dft", "energy_above_hull_meV_per_atom": 121, "magnetic_order": "none"}, "notes_on_the_results": {"notes": ["The plasma frequency is 4.47 eV in the ab plane and 5.13 along c, with a root mean square of 4.70. On their own k-mesh, these sums have 0.42 states per eV and atom at the Fermi level.", "The resistivity times λ is 16.9 × 10⁻¹⁶ Ω m² in the ab plane and 15.5 along c, with a harmonic mean of 16.4."]}, "run_times": {"this_property": ["r²SCAN single point with band energies, 7 runs (14 atoms, 192 k-points): from 18 s (bands at 42 k-points) to 1.7 min (bands at 708 k-points) on 16 vCPUs, summing to 6.0 min.", "BoltzTraP2, band interpolation and Boltzmann transport, 4 runs (14 atoms): from 8 s (7 bands, 42 irreducible k-points) to 9 s (6 bands, 708 irreducible k-points) on 4 vCPUs (AMD EPYC), summing to 33 s.", "Together these used 98 vCPU-minutes."]}}